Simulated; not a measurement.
{"formula": "CsAu", "space_group": "Pm-3m", "property": "spin–orbit splittings at the band edges", "method": {"name": "r²SCAN with spin–orbit coupling", "program": "dft", "known_error": "In our tests on 11 semiconductors with no atom heavier than tellurium, r²SCAN's split-off energies were typically 5% under the measured ones (in Carrier and Wei, arXiv:cond-mat/0403409), while its gaps are usually too narrow, and its spin splittings have had only one test against measurement (Sakano et al., arXiv:1205.3005)."}, "notes": ["The bands, and so the gap, were made self-consistent with spin–orbit coupling, with no atom moved.", "The crystal has an inversion, which with time reversal keeps every level twofold, so no band's spins are split.", "The remaining notes are on the crystal's structure and ground state.", "A real form can lie above another if it is made at high pressure or temperature. DFT can also misrank two forms, as r²SCAN puts rutile above anatase, and hcp Co above bcc.", "In an intermetallic compound, boride, carbide or silicide of a transition metal, the gap in r²SCAN can be too wide as well as too narrow."], "caution": "The crystal's structure or ground state is in some doubt; see the notes after the results.", "structure": {"cell": {"a": 4.274}, "sites": [["Cs", "1a", 0, 0, 0], ["Au", "1b", 0.5, 0.5, 0.5]], "relaxed_in": "r²SCAN", "starting_structure": "a measured one from the Crystallography Open Database"}, "values": {"r²SCAN_gap_without_the_coupling_eV": 1.32, "r²SCAN_gap_with_the_coupling_eV": 1.28, "valence_top_at": "R", "conduction_bottom_at": "X", "valence_spin_splitting_meV": 0, "valence_spin_splitting_coefficient_α_eV_Å": 0, "conduction_spin_splitting_meV": 0, "conduction_spin_splitting_coefficient_α_eV_Å": 0}, "measured": ["Measured: band gap 2.5 eV.", "Measured: optical gap 2.5 eV (strong excitonic absorption threshold, weaker absorption at lower energies, optical absorption).", "Measured: optical gap 2.6 eV (optical absorption)."], "ground_state": {"method": "r²SCAN", "program": "dft", "energy_above_hull_meV_per_atom": 6, "magnetic_order": "none"}, "notes_on_the_results": {"notes": ["Without the coupling, neither edge is a threefold level that lies clear of the other bands, so no split-off energy is given.", "The remaining notes are on the crystal's structure and ground state.", "The crystal lies 6 meV per atom above another structure of this formula, one from Alexandria in space group Cmcm."]}, "run_times": {"this_property": ["r²SCAN+SOC single point with band energies (2 atoms, 108 k-points, with a search for the band edges over many further k-points): 6 s on 4 vCPUs (AMD EPYC)."]}}